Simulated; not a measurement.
{"formula": "NaCuHfS3", "space_group": "P2_1/m", "property": "Bader charges", "method": {"name": "r²SCAN, with Bader's analysis of the density", "program": "our DFT code", "known_error": "In our tests on over 100 crystals, our DFT code's and VASP's mean charges of an element differed by 0.01 e in the median, and by about 0.3 e at most, in perchlorates, where our DFT code's match a calculation with all the electrons."}, "notes": ["Sites are numbered by element in the order of the structure's list, and are given only where an element's atoms differ by 0.05 e or more.", "A Bader charge is not an oxidation state: in a salt it's usually smaller, and in an alloy it also counts how the atoms share the space.", "Our own script averages the atoms' charges, and gives any maximum of the density on a bond between two like atoms of a non-metal or metalloid to those atoms.", "The values leave out spin–orbit coupling.", "The remaining notes are on the crystal's structure and ground state.", "r²SCAN puts Cu's and Ag's filled d levels too high, so such a compound's gap is typically 0.6 to 1.1 eV too narrow, and can close."], "structure": {"cell": {"a": 7.603, "b": 3.689, "c": 8.88, "beta": 106.89}, "sites": [["Na", "2e", 0.2314, 0.25, 0.2751], ["Cu", "2e", 0.0833, 0.25, 0.5954], ["Hf", "2e", 0.6876, 0.25, 0.1681], ["S", "2e", 0.0931, 0.25, 0.8547], ["S", "2e", 0.559, 0.25, 0.8568], ["S", "2e", 0.7565, 0.25, 0.4598]], "relaxed_in": "r²SCAN", "starting_structure": "a calculated one from the Alexandria database"}, "values": {"mean_charges_e": {"Na": 0.88, "Cu": 0.4, "Hf": 2.22, "S": -1.17}, "charges_of_unlike_sites_e": {"S1": -1.16, "S2": -1.28, "S3": -1.07}, "mean_basin_volumes_Å3": {"Na": 9.8, "Cu": 12.2, "Hf": 12.2, "S": 28.3}}, "ground_state": {"method": "r²SCAN", "program": "our DFT code", "energy_above_hull_meV_per_atom": 0, "magnetic_order": "none"}, "run_times": {"this_property": ["Our DFT code, r²SCAN single point with Bader charges (12 atoms, 168 k-points): 67 s on 4 vCPUs (Intel Xeon)."]}}